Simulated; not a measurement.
{"formula": "BaBPO5", "space_group": "P3_221", "property": "point defect", "of": {"defect": "Cr on Ba's site"}, "method": {"name": "r²SCAN supercell at one k-point, searched from several starting structures in PBEsol, corrected for its size, and set against HSE06's band edges", "program": "VASP 6.6.1, with our DFT code for the band edges and the permittivity, and pydefect 0.10.1 for the correction", "known_error": "Twenty-nine levels of Ti to Cu, nearly all in tetrahedral semiconductors, were 0.2 eV from measured ones on average, but both in gaps of over 3.5 eV were 0.8 too high; formation energies were 0.5 eV off for Schottky and Frenkel pairs, nearly all in halides, and a like calculation of neutral oxygen vacancies was 0.8 eV off."}, "notes": ["Only the nearest neighbours are listed, so longer bonds may be left out.", "The remaining notes are on the crystal's structure and ground state.", "The gap in r²SCAN is typically 20 to 30% too narrow, by our tests."], "caution": "Some of these results are doubtful; see the notes after them.", "values": {"stable_charges": null, "transition_levels": null, "formation_energy_with_fermi_level_at_valence_band_top_eV": null, "formation_energy_with_fermi_level_in_mid_gap_eV": null}, "structure": {"cell": {"a": 7.136, "c": 6.996}, "sites": [["Ba", "3a", 0.3939, 0, "2/3"], ["B", "3a", 0.9069, 0, "2/3"], ["P", "3b", 0.3891, 0, "1/6"], ["O", "3b", 0.9596, 0, "1/6"], ["O", "6c", 0.1391, 0.3216, 0.9633], ["O", "6c", 0.1433, 0.5702, 0.7006]], "relaxed_in": "r²SCAN", "starting_structure": "a measured one from the Crystallography Open Database"}, "ground_state": {"method": "r²SCAN", "program": "our DFT code", "energy_above_hull_meV_per_atom": 0, "magnetic_order": "none"}, "notes_on_the_results": {"notes": ["Charges from +4 to −4 were calculated, in a supercell of 72 atoms whose images lie 10.0 Å apart. There, at one mean-value k-point, away from Γ, VASP relaxed 53 defect structures with PBEsol, and then, with r²SCAN, the best at each charge that the defect held. A relaxation stops, often at its first step in the second functional, once it is predicted to gain under 4 meV more in the first or 8 meV in the second, and that gain is counted. One that runs out of steps may have up to 50 meV left. The size correction (after Kumagai and Oba) uses a static permittivity of 7.8.", "The band edges are HSE06's, by our DFT code, 7.5 eV apart. Aligned by the mean electrostatic potential, HSE06's valence-band top lies 0.85 eV below r²SCAN's, and its conduction-band bottom 0.31 eV above r²SCAN's, whose gap is 6.37 eV with the supercell's settings. Unless it is said below, a deep level stays put while those edges move, so its depth changes by that edge's shift.", "The defect's levels aren't settled, since at a charge of +4 and +2 a run didn't finish or didn't settle.", "The study goes on without counting those runs of the defect, so none of the numbers below is settled. That leaves no calculated state at a charge of +4, though one there may be stable. It may lie far lower, so any formation energy below may be far too high, and any charge beyond those that were calculated is a guess. As the Fermi level rises through the gap, the defect's charge goes from +1 to 0, then −1, then −2, then −3, then −4. (+1/0) lies 2.26 eV above the valence-band top and 5.27 eV below the conduction-band bottom. (0/−1) lies 4.76 eV above the valence-band top and 2.77 eV below the conduction-band bottom. (−1/−2) lies 5.35 eV above the valence-band top and 2.18 eV below the conduction-band bottom. (−2/−3) lies 5.95 eV above the valence-band top and 1.58 eV below the conduction-band bottom. (−3/−4) lies 6.84 eV above the valence-band top and 0.69 eV below the conduction-band bottom.", "At a charge of +1, with three unpaired electrons and 97% of the atoms' spin on one Cr, it has 5 O at 1.86 to 2.87 Å, where Ba had 10 O at 2.68 to 2.92 Å (of which 5 O are now 3.34 to 3.84 Å away), and lies 1.1 Å off the site, and 2 O atoms have moved 0.6 to 0.7 Å towards the defect's site. At a charge of 0, with four unpaired electrons and 99% of the atoms' spin on one Cr, it has 4 O at 1.97 to 2.10 Å, where Ba had 10 O at 2.68 to 2.92 Å (of which 6 O are now 3.23 to 4.27 Å away), and lies 1.4 Å off the site. At a charge of −1, with five unpaired electrons and 98% of the atoms' spin on one Cr, it has 6 O at 2.08 to 3.08 Å, where Ba had 10 O at 2.68 to 2.92 Å (of which 4 O are now 3.56 to 4.13 Å away), and lies 1.3 Å off the site. At a charge of −2, with four unpaired electrons and 96% of the atoms' spin on one Cr, it has 3 O at 1.89 to 2.27 Å, where Ba had 10 O at 2.68 to 2.92 Å (of which 7 O are now 3.25 to 4.50 Å away), and lies 1.8 Å off the site, and 2 O atoms have moved 0.9 Å off their sites. At a charge of −3, with five unpaired electrons and 96% of the atoms' spin on one Cr, it has 4 O at 2.07 to 3.03 Å and 1 P at 2.43 Å, where Ba had 10 O at 2.68 to 2.92 Å (of which 6 O are now 3.36 to 4.47 Å away), and lies 1.9 Å off the site, and one O atom has moved 1.1 Å off its site.", "Formation energy, not settled: 2.21 eV with the Fermi level in mid-gap (−0.04 eV at the valence-band top and −5.02 eV at the conduction-band bottom), under the conditions of growth that favour the defect most, with chemical potentials, counted from the elements at 0 K, of −1.18 eV for Cr and −5.03 eV for Ba, in equilibrium with solid BPO₄ from the Materials Project, solid CrP₄ from the Materials Project, solid CrBO₃ from the Materials Project and solid BaCr₂(P₂O₇)₂ from the Materials Project. Where the energy is below zero, the defect would form until it had moved the Fermi level.", "At a charge of −1 the defect can capture a hole from the valence-band top, which frees 4.76 eV. Its luminescence isn't settled, since its levels aren't, so these numbers are only for information. The atoms then move, by 6.2 amu^½ Å in mass-weighted distance, and give 1.52 eV to phonons, so the emission peaks at 3.23 eV. Of that relaxation, 0.45 eV is the correction for the cell's size, mostly for the ions' polarisation beyond it. The motion and its forces are only those within the cell. By the forces that set off that motion, the phonons' mean energy is 60 meV, and so the Huang–Rhys factor is 26. That makes the band 0.71 eV wide at half its height in the cold, and 0.78 eV at 300 K. The two states' parabolas cross 1.7 eV up, which is the classical barrier to capture without light. Any error in HSE06's gap passes into these energies.", "At a charge of +4, +2, 0, −3 and −4 at least one starting structure didn't settle, or rearranged the whole cell, and is left out. Where Cr has a partly filled d or f shell, its levels are less sure, since r²SCAN misplaces such a shell. At a charge of +2 a state with four unpaired electrons lay lowest in PBEsol, but had some of its charge in a band. So the one that was kept, with two unpaired electrons, may be an excited state, and that charge more stable than it seems."]}, "run_times": {"this_property": ["Our DFT code, r²SCAN single point (24 atoms, 48 k-points): 18 s on 4 vCPUs (Intel Xeon Platinum 8375C).", "Our DFT code, HSE06 single point (24 atoms, 18 k-points): 37 s on 16 vCPUs (AMD EPYC).", "Our DFT code, r²SCAN single point with band energies (24 atoms, 80 k-points, bands at 4 k-points): 21 s on 4 vCPUs (Intel Xeon 6975P-C).", "Our DFT code, r²SCAN DFPT Γ-point phonons, permittivity and Born charges with their ground state (24 atoms, 48 k-points, further k-points of its own for the field's response): 55 s on 16 vCPUs (AMD EPYC).", "pydefect, finite-size charge corrections, 52 runs: 2 to 3 s each on 4 vCPUs, summing to 1.9 min.", "Its runs, timed or not, include those on the perfect crystal, and any on an element, but not those behind its hull of competing phases."]}}